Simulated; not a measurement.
{"formula": "Mn5Ti3O16", "space_group": "Cm", "property": "Bader charges", "method": {"name": "r²SCAN+U (U = 1.7 eV on Mn and 1.4 eV on Ti), with Bader's analysis of the density", "program": "our DFT code", "known_error": "In our tests on over 100 crystals, our DFT code's and VASP's mean charges of an element differed by 0.01 e in the median, and by about 0.3 e at most, in perchlorates, where our DFT code's match a calculation with all the electrons."}, "notes": ["Sites are numbered by element in the order of the structure's list, and are given only where an element's atoms differ by 0.05 e or more.", "A Bader charge is not an oxidation state: in a salt it's usually smaller, and in an alloy it also counts how the atoms share the space.", "Our own script averages the atoms' charges, and gives any maximum of the density on a bond between two like atoms of a non-metal or metalloid to those atoms.", "The remaining notes are on the crystal's structure and ground state.", "In our tests on oxides, the gap in r²SCAN with a U missed measured ones by 0.5 eV on average, and was about as often too wide as too narrow.", "r²SCAN+U can choose the wrong magnetic order, or give one to a crystal that really has none."], "structure": {"cell": {"a": 10.016, "b": 5.795, "c": 8.722, "beta": 90.96}, "sites": [["Mn", "2a", 0, 0, 0], ["Mn", "2a", 0.1599, 0, 0.2735], ["Mn", "2a", 0.4955, 0, 0.7703], ["Mn", "4b", 0.4156, 0.2481, 0.4992], ["Ti", "2a", 0.6679, 0, 0.4927], ["Ti", "4b", 0.2501, 0.2502, 0.9955], ["O", "2a", 0.1579, 0, 0.8862], ["O", "2a", 0.3028, 0, 0.1362], ["O", "2a", 0.3522, 0, 0.6263], ["O", "2a", 0.4908, 0, 0.3889], ["O", "2a", 0.6554, 0, 0.892], ["O", "2a", 0.8349, 0, 0.1049], ["O", "2a", 0.8358, 0, 0.6048], ["O", "2a", 0.9964, 0, 0.3928], ["O", "4b", 0.0649, 0.284, 0.6319], ["O", "4b", 0.0869, 0.2114, 0.1319], ["O", "4b", 0.244, 0.2436, 0.3912], ["O", "4b", 0.415, 0.2435, 0.8907]], "relaxed_in": "r²SCAN+U (U = 1.7 eV on Mn and 1.4 eV on Ti)", "starting_structure": "a calculated one from the Alexandria database"}, "values": {"mean_charges_e": {"Mn": 2.01, "Ti": 2.36, "O": -1.07}, "charges_of_unlike_sites_e": {"O1": -1.11, "O2": -1.07, "O3": -0.96, "O4": -1.05, "O5": -1.17, "O6": -1.11, "O7": -1.07, "O8": -1.07, "O9": -1.01, "O10": -1.01, "O11": -1.12, "O12": -1.12}, "mean_basin_volumes_Å3": {"Mn": 6.8, "Ti": 6.8, "O": 12.4}}, "ground_state": {"method": "r²SCAN+U", "program": "our DFT code", "energy_above_hull_meV_per_atom": 86, "magnetic_order": "ferrimagnetic"}, "run_times": {"this_property": ["Our DFT code, r²SCAN+U single point with Bader charges (24 atoms, 196 k-points, spin-polarised): 87 s on 16 vCPUs (AMD EPYC)."]}}